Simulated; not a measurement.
{"formula": "SrGa2Ge2O8", "space_group": "P2_1/c", "property": "point defect", "of": {"defect": "Sr vacancy"}, "method": {"name": "HSE06 supercell at one k-point, with the atoms held where r²SCAN left them after a search in PBEsol, and corrected for its size", "program": "VASP 6.6.1, with our DFT code for the band gap and the permittivities, and pydefect 0.10.1 for the correction", "known_error": "This sort of defect wasn't checked systematically, but donors' levels deeper than 0.1 eV were 0.3 eV from measured ones on average, and anion vacancies' 0.5 eV; it binds localised holes less deeply than our study in r²SCAN, by up to 2 eV in the widest gaps."}, "notes": ["Charges from +4 to −2 were calculated, in a supercell of 104 atoms whose images lie 12.5 Å apart. There, at one mean-value k-point, away from Γ, VASP relaxed 51 defect structures with PBEsol, and then, with r²SCAN, the best at each charge that the defect held. A relaxation stops, often at its first step in the second functional, once it is predicted to gain under 4 meV more in the first or 8 meV in the second, and that gain is counted. One that runs out of steps may have up to 50 meV left. The size correction (after Kumagai and Oba) uses a static permittivity of 7.0 to 7.6 by axis.", "Each charge's spin was chosen at a k-point that splits degenerate levels, and in PBEsol unless another came close there, so a higher one may be the true one. Only the nearest neighbours are listed, so longer bonds may be left out.", "The remaining notes are on the crystal's structure and ground state.", "The gap in r²SCAN is typically 20 to 30% too narrow, by our tests."], "caution": "Some of these results are doubtful; see the notes after them.", "values": {"host_band_gap_eV": 5.15, "stable_charges": [2, 1, 0, -1, -2], "further_charges_may_be_stable": true, "transition_levels": [{"charges": "+2/+1", "above_valence_band_eV": 0.45, "below_conduction_band_eV": 4.7}, {"charges": "+1/0", "above_valence_band_eV": 1.06, "below_conduction_band_eV": 4.08}, {"charges": "0/-1", "above_valence_band_eV": 1.16, "below_conduction_band_eV": 3.98}, {"charges": "-1/-2", "above_valence_band_eV": 1.58, "below_conduction_band_eV": 3.56}]}, "structure": {"cell": {"a": 8.592, "b": 9.694, "c": 9.214, "beta": 90.51}, "sites": [["Sr", "4e", 0.2499, 0.0869, 0.1152], ["Ga", "4e", 0.069, 0.6934, 0.0532], ["Ga", "4e", 0.4329, 0.0762, 0.7348], ["Ge", "4e", 0.0618, 0.0799, 0.7428], ["Ge", "4e", 0.4411, 0.6986, 0.0575], ["O", "4e", 0.0166, 0.0789, 0.3089], ["O", "4e", 0.0666, 0.6271, 0.6183], ["O", "4e", 0.0697, 0.1976, 0.6001], ["O", "4e", 0.2448, 0.075, 0.8292], ["O", "4e", 0.2614, 0.6348, 0.0022], ["O", "4e", 0.4243, 0.1981, 0.5843], ["O", "4e", 0.433, 0.6296, 0.6174], ["O", "4e", 0.4809, 0.0917, 0.3055]], "relaxed_in": "r²SCAN", "starting_structure": "a measured one from the Crystallography Open Database"}, "ground_state": {"method": "r²SCAN", "program": "our DFT code", "energy_above_hull_meV_per_atom": 0, "magnetic_order": "none"}, "notes_on_the_results": {"notes": ["VASP then ran HSE06 on five of the defect's structures and on the perfect cell, with the atoms held. Those are the states that were stable in r²SCAN or might become so, and the hybrid hasn't tested any other charge. The valence-band top is the perfect cell's highest level, moved by r²SCAN's step from its k-point to the true top, and the gap of 5.1 eV is HSE06's by our DFT code.", "As the Fermi level rises through the gap, the defect's charge goes from +2 to +1, then 0, then −1, then −2. (+2/+1) lies 0.45 eV above the valence-band top and 4.70 eV below the conduction-band bottom. (+1/0) lies 1.06 eV above the valence-band top and 4.08 eV below the conduction-band bottom. (0/−1) lies 1.16 eV above the valence-band top and 3.98 eV below the conduction-band bottom. (−1/−2) lies 1.58 eV above the valence-band top and 3.56 eV below the conduction-band bottom.", "Counting from the valence-band top, the study from r²SCAN's energies, in the same gap, has (+2/−1) unsettled at 0.65 eV; (−1/−2) at 2.29 eV. That study's energy at a charge of −1 isn't plain r²SCAN's, whose self-interaction tends to spread a carrier. The trapped hole's energy is taken from its orbital, as calculated in the same structure without that carrier.", "At a charge of −2, its 7 nearest O (at first 2.58 to 2.70 Å away) move by up to 0.2 Å outwards. At a charge of −1, with one unpaired electron and 76% of the atoms' spin on one O, its 7 nearest O (at first 2.58 to 2.70 Å away) move about 0.05 Å outwards. At a charge of 0, its 7 nearest O (at first 2.58 to 2.70 Å away) move by up to 0.3 Å outwards and 0.1 Å inwards, and two O have formed a bond of 1.55 Å. At a charge of +1, with one unpaired electron and 96% of the atoms' spin on two O, one O atom nearby moves 1.1 Å, and then has 1 O at 1.33 Å, while 2 other O atoms move 0.6 to 0.8 Å. At a charge of +2, with two unpaired electrons and 81% of the atoms' spin on three O, one O atom nearby moves 1.1 Å, and then has 1 O at 1.33 Å, while 2 other O atoms move 0.6 to 0.8 Å.", "At a charge of 0, HSE06 leaves a force of 1.7 eV/Å, net of any in the perfect cell, on an atom, so that state might gain up to some tenths of an eV by relaxing. With self-interaction taken out, the study in r²SCAN traps a hole 2.29 eV from the valence-band top, at a charge of −1. Methods can differ by half an eV or more on such a carrier, even on one structure.", "At a charge of +2 and +1 at least one starting structure didn't settle, or rearranged the whole cell, and is left out. At a charge of 0 or above, the vacancy's holes can bond the anions around it in many ways. So further starting structures brought those anions together, or moved one towards the empty site. The most promising new structures, if any, were also relaxed in r²SCAN, and count where it finds them clearly lower. A still lower one isn't ruled out.", "The study in r²SCAN has these doubts, which the hybrid hasn't tested. With the Fermi level at the valence-band top, Ga on Sr's site and a distant vacancy of Ga together cost 1.0 eV less, so there this vacancy may turn into such a pair.", "The charge 0 is stable by only 0.05 eV, which is within this method's error, so it may not be stable at all. In the study in r²SCAN, the last hole at a charge of +2 and +1 is bound hardly more deeply, if at all, than one that traps itself in the perfect crystal, which gains 0.90 eV with its self-interaction avoided. So it may belong or pass to the host, and those charges may not be stable. HSE06 often makes so wide a gap too narrow, by a few tenths of an eV or, in the widest, by over 2 eV, so levels may lie further from one edge or both than is given, and one just inside the true gap may be missed."]}, "run_times": {"this_property": ["Our DFT code, r²SCAN single point (52 atoms, 16 k-points): 18 s on 16 vCPUs (AMD EPYC).", "Our DFT code, HSE06 single point (52 atoms, 8 k-points): 2.4 min on 32 vCPUs (AMD EPYC).", "Our DFT code, r²SCAN single point with band energies (52 atoms, 36 k-points, bands at 4 k-points): 25 s on 16 vCPUs (AMD EPYC).", "Our DFT code, r²SCAN DFPT Γ-point phonons, permittivity and Born charges with their ground state (52 atoms, 16 k-points, further k-points of its own for the field's response): 5.2 min on 16 vCPUs (AMD EPYC).", "pydefect, finite-size charge corrections, 53 runs: 2 to 5 s each on 4 vCPUs (AMD EPYC), summing to 2.1 min.", "Its runs, timed or not, include those on the perfect crystal, and the semilocal search for the defect's structures."]}}